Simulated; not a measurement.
{"fragment": "NH2", "formula": "H2N", "face": "TiSi(210)", "about": "Part of a network of reactions for the thermal atomic layer deposition of TiSi on itself. The slab was cut from the crystal at rev-vdW-DF2's lattice (a = 6.520, b = 3.632, c = 4.994 Å), and is 8.2 Å thick, with its lowest 56% of atoms held and Si outermost. In rev-vdW-DF2 it had the lowest surface energy of 38 endings of 9 low-index faces that aren't polar, each in its smallest cell, at chemical potentials midway between those of the film's equilibria with its two neighbouring solids. In rev-vdW-DF2's tests of this slab with Cl, CO and an adatom, a finer k-mesh than the energies' moved an energy of adsorption by up to 0.005 eV (0.3%), a wider cell (where the site was the same) by 0.006 eV (0.4%), and more held layers by 0.03 eV (1.6%), where the percentages are of those energies' mean size.", "method": "Plane-wave PAW DFT. rev-vdW-DF2 made the structures and vibrations, from starts that learned potentials proposed, and r²SCAN+rVV10, optB88-vdW and RPBE are single points on those structures. optB88-vdW is close kin to rev-vdW-DF2, so their agreement shows little, and RPBE has no dispersion, so it binds large fragments too weakly. A star marks what is adsorbed. Each fragment is alone in its cell on a clean face, where a film that grows is crowded and rough. Energies are electronic, with no zero-point energy unless they say so. The slab is Ti32Si32, with its lowest 36 atoms held, in a cell of 0.97 nm² by 25 Å, with a dipole correction. Its k-mesh is 2×2 shifted for structures and 3×3 shifted for energies, which are extrapolated from a Gaussian smearing of 0.2 eV. Each energy had a search for lower electronic states. rev-vdW-DF2's also tested for a magnet, and the other methods have spin only where it found one. Free molecules and solids were relaxed in rev-vdW-DF2 too, in cells and meshes of their own, and each method has one cutoff for them and the slab. Atoms count as bonded within 1.22 times the sum of their covalent radii plus 0.1 Å, and hollows of different stacking aren't told apart. Wavenumbers are with the slab held still, so by the reduced mass the stretch of a bond to one of its atoms is too low, by up to about half where that atom is much the lighter.", "search": "The learned potential PET-MAD relaxed 32 starts, which were made by docking it at random sites. It then tried 16 changes to the lowest. Another learned potential relaxed 96 more starts. DFT relaxed 5 of the proposed structures.", "known_errors": ["Against 9 binding energies of H, O and small molecules on Ru, Rh and Ir, derived from measurements, the mean absolute error was 0.33 eV (29% of the mean size) in rev-vdW-DF2, 0.49 (43%) in r²SCAN+rVV10, 0.33 (29%) in optB88-vdW and 0.29 (25%) in RPBE. In rev-vdW-DF2, all of them were too strong. RPBE's error is mostly that of NH₃ and two alkanes, which it binds too weakly or not at all. In rev-vdW-DF2, 7 differences between them of over 0.2 eV (0.61 on average) were 25% off, and 100% had the right sign. So rev-vdW-DF2 missed our pass mark (0.2 eV and 25%, with differences under 50% off and 85% right in sign). Trends between faces are barely tested. No measured case had a halogen, a precursor or a large ligand, or was on Mo or a compound.", "A random 75 early fragments were searched again, about three times as hard and from another seed. In rev-vdW-DF2 that found a state over 0.1 eV lower (3% of a mean formation energy) in 6 of them, by at most 0.8 eV. The larger ones among them had had about 50 to 65 starts on PET-MAD, where later ones have 112."], "formation_energy_eV": {"reaction": "NH3(g) → NH2* + 0.5 H2(g)", "rev-vdW-DF2": -0.73, "r²SCAN+rVV10": -0.74, "optB88-vdW": -0.75, "RPBE": -0.27, "range": "0.48 eV, 77% of their mean size (0.02 eV without RPBE)", "signs": "agree"}, "in_rev-vdW-DF2": {"bonded": "N to 1 Si and 1 Ti", "bonds_to_the_slab_Å": {"N1–Si(s)": [1.88], "N1–Ti(s)": [2.16]}, "own_bonds_Å": {"N1–H2": 1.03, "N1–H3": 1.02}, "bader_charge_e": -0.72, "bader_charges_e": {"N1": -1.46, "H2": 0.37, "H3": 0.37}, "work_function_eV": {"clean": 4.59, "with_it": 4.05}, "d_band_centre_of_the_bonded_atoms_when_clean_eV": 0.99, "largest_move_of_a_slab_atom_Å": 0.14, "wavenumbers_cm-1": "169 312 482 574 733 798 1502 3335 3427", "poses_and_their_eV_above_it_on_the_structures_mesh": [["N to 1 Si and 1 Ti", 0.0], ["N to 2 Ti", 0.18], ["N to 1 Si and 1 Ti", 0.22], ["N to 1 Ti", 0.27], ["N to 2 Ti", 0.31]], "structure_Å": "N1 0.00 0.00 1.39; H2 0.03 0.86 1.96; H3 0.00 -0.81 2.02; Ti(s) 1.32 0.01 -0.33; Si(s) -1.35 -0.08 0.08"}, "run_times": ["a search for a fragment's poses with the learned potential PET-MAD (67 atoms): 69 s on 16 vCPUs (Intel Xeon).", "relaxations with a learned potential, and not DFT (67 atoms): 10 s on one shared H100.", "rev-vdW-DF2 relaxation of a slab, 6 runs (64 to 67 atoms): 50 to 142 s each on 16 vCPUs (AMD EPYC, Intel Xeon).", "rev-vdW-DF2 single point on a slab, with a search for lower electronic states, 3 runs (64 to 67 atoms): 60 to 641 s each on 16 vCPUs (AMD EPYC, Intel Xeon).", "r²SCAN+rVV10 single point on a slab, with a search for lower electronic states, 2 runs (64 to 67 atoms): 92 to 346 s each on 16 vCPUs (AMD EPYC, Intel Xeon).", "optB88-vdW single point on a slab, with a search for lower electronic states, 2 runs (64 to 67 atoms): 58 to 72 s each on 16 vCPUs (Intel Xeon).", "RPBE single point on a slab, with a search for lower electronic states, 2 runs (64 to 67 atoms): 28 to 32 s each on 16 vCPUs (AMD EPYC, Intel Xeon).", "rev-vdW-DF2 force constants of an adsorbate by finite differences in the DFT code (67 atoms): 582 s on 16 vCPUs (Intel Xeon)."]}